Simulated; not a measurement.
{"formula": "Sc6CoAg2", "space_group": "Amm2", "property": "plasma frequency and Fermi velocity", "method": {"name": "r²SCAN", "program": "The DFT code and BoltzTraP2 26.3.1", "known_error": "In our tests on 28 metals, its plasma frequencies missed the measured ones by 13% in the median and were mostly too high, most of all in the magnets Fe and FeSn, at 1.7 and 2.6 times the measured."}, "notes": ["BoltzTraP2 interpolated the bands from 502 irreducible k-points. The sums over the Fermi surface are at 300 K, without spin–orbit coupling. The plasma frequency is Drude's, unscreened. All electrons are taken to have one mean free path λ, which isn't calculated. Correlations that make electrons heavier are left out.", "These are the figures of the magnetic order that is given, and can change much with that order.", "The remaining notes are on the crystal's structure and ground state.", "r²SCAN puts the magnetic metals Cr, Fe and Co too low in energy beside many of their compounds, so one that has been made can seem unstable, most of all where that element is among its competing phases.", "r²SCAN can give a metal moments that are too large, or that the real one lacks, and can choose the wrong order."], "values": {"plasma_frequency_eV": 1.82, "rms_fermi_velocity_1e5_m_per_s": 1.7, "resistivity_times_mean_free_path_1e-16_ohm_m2": 28.4, "lowest_plasma_frequency_eV": 1.61, "highest_plasma_frequency_eV": 1.99, "resistivity_times_mean_free_path_along_best_axis_1e-16_ohm_m2": 24.6, "resistivity_times_mean_free_path_along_worst_axis_1e-16_ohm_m2": 34.1, "spin_polarisation_of_current_percent": -18}, "structure": {"cell": {"a": 3.424, "b": 14.384, "c": 7.647}, "sites": [["Sc", "2a", 0, 0, 0], ["Sc", "2b", 0.5, 0, 0.3746], ["Sc", "4d", 0, 0.1947, 0.383], ["Sc", "4e", 0.5, 0.1237, 0.7139], ["Co", "2a", 0, 0, 0.6384], ["Ag", "4e", 0.5, 0.1671, 0.0862]], "relaxed_in": "r²SCAN", "starting_structure": "a calculated one from the Alexandria database"}, "ground_state": {"method": "r²SCAN", "program": "dft", "energy_above_hull_meV_per_atom": 63, "magnetic_order": "ferrimagnetic"}, "notes_on_the_results": {"notes": ["The plasma frequency is 1.99 eV along a, 1.83 along b and 1.61 along c, with a root mean square of 1.82.", "The resistivity times λ is 24.6 × 10⁻¹⁶ Ω m² along b, 27.9 along a and 34.1 along c, with a harmonic mean of 28.4.", "The mean plasma frequency is 1.16 eV for the majority spin and 1.40 eV for the minority spin, which add in squares. In these sums the two spins have 0.49 and 0.42 states per eV and atom, with root-mean-square velocities of 1.49 and 1.93 × 10⁵ m/s. With one relaxation time, the current's spin polarisation is 18%, in favour of the minority spin."]}, "run_times": {"this_property": ["r²SCAN single point with band energies, 5 runs (9 atoms, 540 k-points, spin-polarised): from 31 s (bands at 80 k-points) to 2.9 min (bands at 502 k-points) on 16 vCPUs, summing to 7.6 min.", "BoltzTraP2, band interpolation and Boltzmann transport, 3 runs (9 atoms, 17 bands): from 4 s (80 irreducible k-points) to 6 s (502 irreducible k-points) on 4 vCPUs (Intel Xeon), summing to 15 s.", "Together these used 2.0 vCPU-hours."]}}